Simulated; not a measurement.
{"formula": "Cs2TlCrF6", "space_group": "Fm-3m", "property": "relaxed structure and formation energy", "method": {"name": "r²SCAN+U (U = 1 eV on Cr)", "program": "our DFT code", "known_error": "On oxides and halides with a U in our tests, it missed measured formation enthalpies by 0.03 eV per atom and volumes by 1% on average. Its competing phases and elements may have used any of our builds. Put on one zero, their energies agreed within 0.13 meV per atom in nine of ten, but about one magnetic run in fifty ended in another state."}, "notes": ["A learned potential took the relaxation's first steps, and DFT finished it. No distortion of lower symmetry was looked for, except any that an order of spins or orbitals brings, so the crystal may be unstable against one.", "The values with spin–orbit coupling rest on a further run, with no atom moved and the spins started along c. All the others leave it out. In our tests on six compounds, our DFT code and VASP differed by 0.01 eV per atom on average in the coupling's effect on the formation energy.", "The hull is built from a list of measured and predicted phases of these elements, in the same method. Most of those were relaxed by a learned potential and then loosely by DFT, which in a few left the potential's cell as it was.", "The energies of the metals with a U, and of O₂, F₂ and Cl₂, each have a shift that is fitted to measured formation enthalpies.", "In our tests on fluorides of Cr and Co, the method favoured the metal's higher valence by about 0.2 eV per metal atom, which bears on the energy above the hull.", "The formation energy is relative to bcc Cs, hcp Tl, Cr's fitted energy and F₂'s fitted energy.", "Our list of phases has no other structure of this formula, so none was compared.", "The relaxed crystal is itself among the listed phases, one from the Materials Project.", "Its gap is called direct or indirect in the zone of the magnetic cell, which is twice as large as the crystal's primitive cell and folds its bands.", "In our tests on five chlorides and bromides, the gap in r²SCAN with a U was up to 1.5 eV too narrow. We have tested no fluoride, whose gap may be several eV too narrow.", "With spin–orbit coupling a gap in r²SCAN+U is usually too narrow, so it needn't be nearer the real one than the gap without.", "r²SCAN+U can choose the wrong magnetic order, or give one to a crystal that really has none."], "caution": "Some of these results are doubtful; see the notes after them.", "structure": {"cell": {"a": 9.172}, "sites": [["Cs", "8c", 0.25, 0.25, 0.25], ["Tl", "4a", 0, 0, 0], ["Cr", "4b", 0.5, 0.5, 0.5], ["F", "24e", 0.2905, 0, 0]], "relaxed_in": "r²SCAN+U (U = 1 eV on Cr)", "before_relaxation": {"source": "a calculated one from the Materials Project", "space_group": "Fm-3m", "cell": {"a": 9.341}, "sites": [["Cs", "8c", 0.25, 0.25, 0.25], ["Tl", "4a", 0, 0, 0], ["Cr", "4b", 0.5, 0.5, 0.5], ["F", "24e", 0.2914, 0, 0]]}}, "values": {"formation_energy_eV_per_atom": -2.904, "energy_above_hull_meV_per_atom": 0, "band_gap_eV": 4.11, "gap_is_direct": true, "least_direct_gap_eV": 4.11, "density_g_per_cm3": 5.48, "volume_Å3_per_atom": 19.29, "magnetic_order": "antiferromagnetic", "kind_of_order_is_decided_in_this_method": false, "net_moment_μB_per_formula_unit": 0.0, "formation_energy_with_spin_orbit_eV_per_atom": -2.885, "band_gap_with_spin_orbit_eV": 3.91, "dimensions_of_bonding": 3, "is_polar": false, "nearest_neighbours_Å": {"Cr–F": 1.92, "Tl–F": 2.66, "Cs–F": 3.26}, "neighbours": {"Cs": "12 F at 3.26 Å [distorted CsF₁₂ cuboctahedron]", "Tl": "6 F at 2.66 Å [TlF₆ octahedron]", "Cr": "6 F at 1.92 Å [CrF₆ octahedron]", "F": "1 Cr at 1.92 Å, 1 Tl at 2.66 Å (Cr–F–Tl 180°) and 4 Cs at 3.26 Å"}, "shortest_distances_of_other_pairs_Å": {"Cs–Tl": 3.97, "Cs–Cr": 3.97}, "lowest_mixture_of_other_formulas": [{"formula": "Cs2CrF5", "space_group": "P4/mmm", "share_of_atoms": 0.8, "formation_energy_eV_per_atom": -3.122, "structure_is_by_analogy": true}, {"formula": "TlF", "space_group": "Pbcm", "share_of_atoms": 0.2, "formation_energy_eV_per_atom": -1.893, "structure_is_from": "the Materials Project"}], "energy_above_that_mixture_meV_per_atom": -28}, "notes_on_the_results": {"notes": ["The lowest orders that were compared lie within 1 meV per magnetic atom of each other, so in this method the crystal would order only below about 10 K, if at all, unless other pairs of spins couple more strongly.", "Through its 6 F, Tl shares corners with 6 Cr. Through its 6 F, Cr shares corners with 6 Tl. That count leaves out Cs.", "The magnetic order is undecided, since the lowest states are too close to rank with confidence.", "The gap depends on the order: in r²SCAN+U and on the same k-points, another state, with a net moment of 3.0 μB per formula unit, has a gap that is 0.17 eV narrower.", "Occupations of the d shells' natural orbitals, out of 1 for each spin, with U = 1 eV on Cr: Cr, majority 0.98 × 3, 0.25 × 2 and minority 0.20 × 2, 0.09 × 3."]}, "run_times": {"relaxation_and_ground_state": ["Our DFT code, r²SCAN+U single point, 6 runs (spin-polarised): from 7 s (10 atoms, 3×3×3 k-mesh, light settings) to 13 s (20 atoms, 32 k-points, light settings) on 4 vCPUs, summing to 60 s.", "Our DFT code, r²SCAN+U single point (20 atoms, 108 k-points, spin-polarised): 8 s on 16 vCPUs (Intel Xeon).", "Our DFT code, r²SCAN+U relaxation (10 atoms, 4×4×4 k-mesh, spin-polarised, 5 steps): 17 s on 4 vCPUs (Intel Xeon).", "Our DFT code, r²SCAN+U single point (10 atoms, 3×3×3 k-mesh, light settings): 3 s on 4 vCPUs (AMD EPYC).", "Our DFT code, r²SCAN+U single point with band energies, 3 runs (20 atoms, 108 k-points, spin-polarised): from 14 s (bands at 41 k-points) to 17 s (bands at 31 k-points) on 16 vCPUs (AMD EPYC), summing to 46 s.", "Our DFT code, r²SCAN+U single point with band energies (20 atoms, 25 k-points, bands at 9 k-points, spin-polarised): 20 s on 4 vCPUs (AMD EPYC).", "Our DFT code, r²SCAN+U+SOC single point with band energies, 2 runs (20 atoms, 25 k-points): 21 s (bands at 9 k-points) and 29 s (with a search for the band edges over many further k-points) on 16 vCPUs (AMD EPYC).", "Together these used 34 vCPU-minutes."]}}